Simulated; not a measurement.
{"material": "I4/mcm TiSb₂(112) on I4/mmm Pa(110)", "family": "joints between two conductors", "design": {"substrate": "Pa", "film": "TiSb2", "fit": 1}, "method": "One abrupt interface between two stoichiometric slabs in vacuum, at 0 K, with the film strained to the substrate. Indices are on the axes of each space group's standard setting. Each crystal was relaxed beforehand in r²SCAN+rVV10 in VASP. The learned potential PET-MAD ranked its faces and endings, and with D3 chose the arrangement, and but for magnetic metals and some other magnets set the film's thinning and inner displacements and each slab's far face, which DFT holds as they are. r²SCAN+rVV10 in our DFT code (PAW, 480 eV, dipole correction) relaxed up to 6 Å on each side of the interface, and the same atoms of each slab alone, for up to three pairs of endings. The values are those of the pair with the highest work of separation less the cost of its two cuts, which is the potential's less what the bare slabs gain in DFT.", "check_against_measurements": {"summary": "The works were compared with published values for 30 pairs. The 6 pairs of solid elements, whose values rest on estimated surface energies, were 0.27 J/m² off (root mean square), but the 24 of a metal on a carbide, nitride or boride, mostly measured as liquid drops and then raised by 28% (the median by which the solid metals' calculated surface energies exceed their liquids' measured surface tensions), were 1.3 J/m² too high on average, and their differences hardly beat predicting none (1.15 against 1.26 J/m²). The work functions of 41 faces, nearly all of elements, were 0.31 eV off, and 0.11 eV too low on average. Works between other compounds, and the distance, are unchecked. About a fifth of the library was added after this comparison: most of its magnets, ordered alloys and semimetals, every crystal of over 24 atoms, and those with Pr, Nd or a noble gas.", "properties": {"work of separation": {"bar": "missed, with an error in a change of 1.18 J/m², against a bar of 0.45 and 1.44 for predicting no change", "least_change_taken_as_resolved": "1.45 J/m²"}, "contact potential": {"bar": "missed, with an error in a change of 0.41 eV, against a bar of 0.30 and 0.82 for predicting no change", "least_change_taken_as_resolved": "0.45 eV"}}}, "warnings": ["Nothing tests how far the two crystals would react in time, or whether this interface could be grown. Other faces, endings or oxygen contents can give very different values."], "substrate": {"formula": "Pa", "space_group": "I4/mmm", "lattice_lengths_A": [3.911, 3.911, 3.18], "face": "(110)", "cells_in_the_ending": 1, "outer_planes_before_relaxing": "Pa, Pa at 2.8 Å", "bare_work_function_eV": 3.66}, "film": {"formula": "TiSb2", "space_group": "I4/mcm", "lattice_lengths_A": [6.677, 6.677, 5.785], "face": "(112)", "cells_in_the_ending": 1, "outer_planes_before_relaxing": "Sb, Ti₂Sb₂ at 0.7 Å, Sb at 1.5 Å, Sb at 2.5 Å", "on_the_relaxed_bare_face": "each element's outermost atom lies at a depth of 0.0 Å for Sb and 0.9 Å for Ti", "note": "The lattice lengths are the unstrained crystal's, and the bare levels the strained film's.", "bare_work_function_eV": 4.53}, "fit": "1 cell of TiSb₂(112) on 6 of Pa(110), with [11-1] along [1-10], in 52.8 Å² and 60 atoms; the film is strained by +1.0% and −0.1% in the plane and −0.2% along its normal", "values": {"work_of_separation_J_per_m2": 2.41, "shortest_distance_across_A": 3.02, "contact_potential_eV": 0.87}, "standard_errors": {}, "definitions": {"work_of_separation_J_per_m2": "The energy to part the interface into two relaxed slabs, with the film still strained.", "shortest_distance_across_A": "The shortest distance between an atom of the substrate and one of the film.", "contact_potential_eV": "The film's work function less the substrate's, on the bare faces that join."}, "search": ["the learned potential PET-MAD, with D3's dispersion, relaxed 30 placings of 3 pairs of endings, and has a work of separation of 2.91 J/m² for this one", "TiSb₂ ends, before relaxing and in one cell of its face, in Sb, Ti₂Sb₂ at 0.7 Å, Sb at 1.5 Å, Sb at 2.5 Å"], "other_endings": ["in the same DFT with TiSb₂ ending in Sb, Sb at 1.0 Å, Ti₂Sb₂ at 1.7 Å, Sb at 2.5 Å, which ranks 0.32 J/m² behind: contact potential +0.82 eV and work of separation 2.16 J/m², with a bare work function of 4.49 eV for TiSb₂ and Sb–Pa nearest across (its joined cell's furthest atom, of Sb, moved 0.66 Å; less sure, for an unsettled relaxation)", "in the same DFT with TiSb₂ ending in TiSb, Sb at 0.7 Å, Sb at 1.7 Å, Ti₂Sb₂ at 2.5 Å (the cut goes through a plane of Ti₂Sb₂, and leaves it partly filled, with TiSb), which ranks 0.49 J/m² behind: contact potential +0.61 eV and work of separation 1.93 J/m², with a bare work function of 4.27 eV for TiSb₂ and Ti–Pa nearest across (its joined cell's furthest atom, of Pa, moved 1.38 Å; less sure, for a rearranged joined cell and a slab that may have changed form)"], "bonding": "shortest distance across 3.02 Å (Sb–Pa, the film's atom first); contacts within 1.17 times their covalent radii and 0.7 Å of both atoms' shortest: Sb–Pa 20.8 per nm² at 3.02–3.54 Å, Ti–Pa 15.2 per nm² at 3.27–3.73 Å", "structure": {"cell_A": [[0.0, 5.531, 0.0], [-9.541, 0.0, 0.0], [0.0, 0.0, 38.4]], "symbols": "Pa Pa Pa Pa Pa Pa Pa Pa Pa Pa Pa Pa Pa Pa Pa Pa Pa Pa Pa Pa Pa Pa Pa Pa Pa Pa Pa Pa Pa Pa Sb Ti Ti Sb Sb Sb Sb Ti Ti Sb Sb Sb Sb Ti Ti Sb Sb Sb Sb Ti Ti Sb Sb Sb Sb Ti Ti Sb Sb Sb", "substrate_atoms": 30, "positions_from_the_learned_potential_A": [[-6.36, 5.53, 6.94], [-4.77, 5.53, 9.7], [-6.36, 0.0, 12.46], [-4.65, 0.02, 15.01], [-7.58, 2.94, 17.96], [-4.77, 2.76, 6.94], [-3.18, 2.76, 9.7], [-4.77, 2.77, 12.46], [-2.73, 2.73, 15.16], [-6.4, 0.12, 17.8], [-3.18, 5.53, 6.94], [-1.59, 5.53, 9.7], [-3.18, 0.0, 12.46], [-1.43, 0.17, 15.52], [-4.38, 2.79, 18.51], [-1.59, 2.76, 6.94], [-9.54, 2.76, 9.7], [-1.59, 2.77, 12.46], [-9.09, 2.98, 15.0], [-2.9, 5.46, 17.85], [-9.54, 5.53, 6.94], [-7.95, 5.53, 9.7], [-0.0, 0.0, 12.46], [-7.93, 0.27, 15.51], [-0.98, 2.85, 18.04], [-7.95, 2.76, 6.94], [-6.36, 2.76, 9.7], [-7.95, 2.77, 12.46], [-5.79, 2.91, 15.38], [-9.48, 5.18, 18.96], [-4.77, 2.65, 31.46], [-2.36, 3.65, 30.56], [-7.19, 3.64, 30.55], [-1.47, 0.81, 30.83], [-8.07, 0.81, 30.82], [-4.77, 5.29, 30.11], [-0.0, 3.64, 29.0], [-7.14, 5.14, 28.22], [-2.4, 5.14, 28.23], [-6.22, 2.36, 28.22], [-3.32, 2.36, 28.22], [-9.54, 1.14, 27.52], [-4.77, 5.11, 26.53], [-2.38, 1.11, 25.78], [-7.16, 1.1, 25.78], [-1.45, 3.89, 25.77], [-8.09, 3.86, 25.78], [-4.77, 2.63, 25.08], [-9.54, 1.08, 23.98], [-7.16, 2.61, 23.31], [-2.37, 2.61, 23.33], [-6.23, 5.37, 23.38], [-3.31, 5.36, 23.41], [-9.52, 4.2, 22.31], [-4.75, 2.63, 21.71], [-2.43, 4.14, 20.94], [-7.04, 4.16, 20.89], [-1.7, 1.45, 20.72], [-7.86, 1.5, 20.69], [-4.73, 0.03, 20.31]], "relaxed_positions_A": [[-6.36, 5.53, 6.94], [-4.77, 5.53, 9.7], [-6.36, 0.0, 12.46], [-4.76, 0.11, 15.17], [-8.02, 2.86, 17.88], [-4.77, 2.76, 6.94], [-3.18, 2.76, 9.7], [-4.77, 2.77, 12.46], [-3.19, 2.86, 15.26], [-6.49, 0.06, 17.8], [-3.18, 5.53, 6.94], [-1.59, 5.53, 9.7], [-3.18, 0.0, 12.46], [-1.58, 0.12, 15.25], [-4.79, 2.83, 18.27], [-1.59, 2.76, 6.94], [-9.54, 2.76, 9.7], [-1.59, 2.77, 12.46], [-9.54, 2.87, 15.2], [-3.11, 5.58, 17.85], [-9.54, 5.53, 6.94], [-7.95, 5.53, 9.7], [0.0, 0.0, 12.46], [-7.95, 0.11, 15.27], [-1.55, 2.85, 17.89], [-7.95, 2.76, 6.94], [-6.36, 2.76, 9.7], [-7.95, 2.77, 12.46], [-6.35, 2.85, 15.27], [-9.58, 5.54, 18.35], [-4.85, 2.66, 31.39], [-2.44, 3.66, 30.49], [-7.27, 3.65, 30.48], [-1.55, 0.82, 30.76], [-8.15, 0.82, 30.75], [-4.85, 5.3, 30.04], [-0.08, 3.65, 28.94], [-7.22, 5.15, 28.15], [-2.48, 5.15, 28.16], [-6.3, 2.37, 28.15], [-3.4, 2.37, 28.15], [-9.62, 1.15, 27.45], [-4.85, 5.12, 26.46], [-2.46, 1.12, 25.71], [-7.24, 1.12, 25.71], [-1.53, 3.9, 25.7], [-8.17, 3.87, 25.71], [-4.85, 2.64, 24.99], [-9.62, 1.06, 23.94], [-7.23, 2.59, 23.23], [-2.46, 2.59, 23.24], [-6.31, 5.33, 23.32], [-3.39, 5.33, 23.33], [-9.62, 4.13, 22.37], [-4.84, 2.63, 21.54], [-2.46, 4.12, 20.8], [-7.22, 4.12, 20.79], [-1.66, 1.42, 20.66], [-8.04, 1.43, 20.67], [-4.84, 0.0, 20.33]], "largest_force_eV_per_A": 0.079}, "run_times": ["structure search with the learned potential PET-MAD and D3 (60 atoms): 136 s on 16 vCPUs (Intel Xeon).", "r²SCAN+rVV10 relaxation of a slab in our DFT code, 9 runs (30 to 60 atoms): 1,197 to 3,876 s each on 16 vCPUs (AMD EPYC, Intel Xeon).", "r²SCAN+rVV10 single point of a slab in our DFT code, 4 runs (30 to 60 atoms): 421 to 1,770 s each on 16 vCPUs (Intel Xeon).", "r²SCAN+rVV10 relaxation of a slab in our DFT code, 3 runs (30 atoms): 33 to 68 s each on 16 vCPUs (Intel Xeon).", "r²SCAN+rVV10 single point of a slab in our DFT code, 3 runs (30 atoms): 40 to 61 s each on 16 vCPUs (Intel Xeon)."]}